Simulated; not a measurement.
{"formula": "La2PdGe", "space_group": "P2_1/m", "property": "Bader charges", "method": {"name": "r²SCAN, with Bader's analysis of the density", "program": "our DFT code", "known_error": "In our tests on over 100 crystals, our DFT code's and VASP's mean charges of an element differed by 0.01 e in the median, and by about 0.3 e at most, in perchlorates, where our DFT code's match a calculation with all the electrons."}, "notes": ["A Bader charge is not an oxidation state: in a salt it's usually smaller, and in an alloy it also counts how the atoms share the space.", "Our own script averages the atoms' charges, and gives any maximum of the density on a bond between two like atoms of a non-metal or metalloid to those atoms.", "Electrons between the atoms, as in an electride, count as an atom's unless the density has a maximum there."], "structure": {"cell": {"a": 6.127, "b": 4.494, "c": 8.376, "beta": 110.48}, "sites": [["La", "2e", 0.2255, 0.25, 0.417], ["La", "2e", 0.2339, 0.25, 0.9419], ["Pd", "2e", 0.6432, 0.25, 0.7892], ["Ge", "2e", 0.6706, 0.25, 0.2964]], "relaxed_in": "r²SCAN", "starting_structure": "a calculated one from the Alexandria database"}, "values": {"mean_charges_e": {"La": 1.43, "Pd": -1.37, "Ge": -1.49}, "mean_basin_volumes_Å3": {"La": 24.4, "Pd": 28.6, "Ge": 30.7}}, "ground_state": {"method": "r²SCAN", "program": "our DFT code", "energy_above_hull_meV_per_atom": 47, "magnetic_order": "none"}, "run_times": {"this_property": ["Our DFT code, r²SCAN single point with Bader charges (8 atoms, 420 k-points): 17 s on 16 vCPUs (AMD EPYC)."]}}